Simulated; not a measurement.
{"formula": "NaGaTe2", "space_group": "I4/mcm", "property": "refractive index and optical absorption", "method": {"name": "r²SCAN+rVV10 by independent particles, moved to HSE06's gap, without excitons, local fields, phonons or spin–orbit coupling", "program": "dft", "known_error": "In our tests on 54 crystals with direct gaps over 1.2 eV, it missed the refractive index measured below the gap by 3% on average, while Abbe numbers were about a quarter too high, and absorption near the edge was often only half the measured."}, "notes": ["If p, d or f levels of Te form a band edge, spin–orbit coupling mixes them, which can brighten a weak or forbidden transition, though not one that parity forbids, and can shrink the spread between polarisations.", "Coordinates of k are in the reciprocal axes of the conventional cell."], "caution": "Some of these results are doubtful; see the notes after them.", "values": {"refractive_index_at_long_wavelengths": 2.89, "electronic_permittivity": 8.34, "refractive_index_at_589_nm": 3.44, "refractive_index_at_589_nm_by_polarisation": {"across c": 3.31, "along c": 3.68}, "birefringence_at_long_wavelengths": 0.334, "birefringence_at_589_nm": 0.362, "abbe_number": null, "onset_of_direct_absorption_at_1_per_μm_eV": 2.18, "onset_above_band_gap_eV": 1.32, "onset_of_direct_absorption_at_10_per_μm_eV": 2.46, "direct_absorption_at_589_nm_per_μm": 0.26, "efficiency_of_an_ideal_solar_cell_0.5_μm_thick_by_direct_absorption_percent": 6.3}, "structure": {"cell": {"a": 8.159, "c": 6.807}, "sites": [["Na", "4a", 0, 0, 0.25], ["Ga", "4b", 0, 0.5, 0.25], ["Te", "8h", 0.1755, 0.6755, 0]], "relaxed_in": "r²SCAN+rVV10", "starting_structure": "a calculated one from the Materials Project"}, "ground_state": {"method": "r²SCAN+rVV10", "program": "dft", "energy_above_hull_meV_per_atom": 0, "magnetic_order": "none"}, "notes_on_the_results": {"notes": ["Every transition is moved up by 0.42 eV, which makes the least direct gap 1.04 eV, as in HSE06. The band gap in HSE06 is 0.86 eV, and without phonons nothing is absorbed between the two.", "The transition across r²SCAN+rVV10's least direct gap, at the zone-boundary point k = (1, 0, 0), is forbidden or nearly so: its Kane energy 2|p|²/m is under 0.01 eV. The first transition at that point whose mean Kane energy is 1 eV or more lies 1.56 eV higher.", "Direct absorption that is under 1 per μm, but can still matter in a thick piece, begins at the least direct gap of 1.04 eV.", "Some polarisation reaches 1 per μm at 2.17 eV, and at 2.33 eV all of them do, a spread of 0.16 eV. By axis, it is first reached at 2.17 eV across c and 2.33 eV along c.", "Up to 8 eV, the mean ε₂, smoothed, has peaks of 10 at 3.8 eV, 12 at 4.8 eV and 11 at 6.3 eV.", "Light of 589 nm lies above the direct gap, so the index there is the real part of a complex one, which we haven't tested and which can change fast with the wavelength. The mean index rises by 0.7183 from 656 to 486 nm, for an Abbe number of 3.4, which doesn't count, since the crystal absorbs at or near those wavelengths.", "Sunlight (AM1.5G) offers 52.1 mA/cm² above the band gap of 0.86 eV, of which a film 500 nm thick on a mirror, with no reflection at its front, absorbs 12.6 by direct transitions. With only the radiative loss of a perfect absorber with that gap, a film's efficiency would be 6.3%.", "Spin–orbit coupling, which is left out, narrows the band gap by 0.10 eV, but hardly changes the least direct one.", "The onsets share the error of HSE06's gap. In our tests on 27 semiconductors to which it gave under 1 eV, HSE06 missed the measured gap by 0.2 eV on average.", "The remaining notes are on the crystal's structure and ground state.", "An estimate puts this formula's other structure higher. It rests on a stored DFT result in the DFT code's r²SCAN, shifted by a fit to the scale of the DFT code's r²SCAN+rVV10. Only the shift depends on a structure that a learned potential relaxed.", "In r²SCAN+rVV10, a gap as narrow as this crystal's is often half the real one, or less."]}, "run_times": {"this_property": ["HSE06 single point with band energies, 2 runs (8 atoms, 4×4×4 k-mesh, bands at 1 k-point): 12 to 31 s each on 16 vCPUs (AMD EPYC).", "r²SCAN+rVV10 single point with independent-particle optics, 2 runs (8 atoms, 144 k-points): 21 s (1 k-point for the optics, 13 empty bands) and 3.7 min (41 empty bands) on 4 vCPUs (AMD EPYC).", "Together these used 28 vCPU-minutes."]}}